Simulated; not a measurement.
{"formula": "Ba2ZnAs2", "space_group": "Cmc2_1", "property": "refractive index and optical absorption", "method": {"name": "r²SCAN+rVV10 by independent particles, moved to HSE06's gap, without excitons, local fields, phonons or spin–orbit coupling", "program": "dft", "known_error": "In our tests on 54 crystals with direct gaps over 1.2 eV, it missed the refractive index measured below the gap by 3% on average, while Abbe numbers were about a quarter too high, and absorption near the edge was often only half the measured."}, "caution": "The crystal's structure or ground state is in some doubt; see the notes after the results.", "structure": {"cell": {"a": 4.396, "b": 18.199, "c": 7.888}, "sites": [["Ba", "4a", 0, 0.0289, 0], ["Ba", "4a", 0, 0.2093, 0.3158], ["Zn", "4a", 0, 0.3836, 0.0979], ["As", "4a", 0, 0.1608, 0.7201], ["As", "4a", 0, 0.4258, 0.799]], "relaxed_in": "r²SCAN+rVV10", "starting_structure": "a calculated one from the Open Quantum Materials Database"}, "values": {"refractive_index_at_long_wavelengths": 3.04, "electronic_permittivity": 9.22, "refractive_index_at_589_nm": 3.53, "refractive_index_at_589_nm_by_polarisation": {"along a": 3.51, "along b": 3.58, "along c": 3.51}, "birefringence_at_long_wavelengths": 0.174, "birefringence_at_589_nm": 0.07, "abbe_number": null, "onset_of_direct_absorption_at_1_per_μm_eV": 1.29, "onset_above_band_gap_eV": 0.6, "onset_of_direct_absorption_at_10_per_μm_eV": 1.84, "direct_absorption_at_589_nm_per_μm": 15, "efficiency_of_an_ideal_solar_cell_0.5_μm_thick_by_direct_absorption_percent": 15.1}, "ground_state": {"method": "r²SCAN+rVV10", "program": "dft", "energy_above_hull_meV_per_atom": 38, "magnetic_order": "none"}, "notes_on_the_results": {"notes": ["Every transition is moved up by 0.31 eV, which makes the least direct gap 0.85 eV, as in HSE06. The band gap in HSE06 is 0.70 eV, and without phonons nothing is absorbed between the two.", "The transition across r²SCAN+rVV10's least direct gap, at Γ, is weak: its Kane energy 2|p|²/m is 0.32 eV, as a mean over polarisations (0.97 along a, 0.00 along b and 0.00 along c). The first transition at that point whose mean Kane energy is 1 eV or more lies 0.46 eV higher.", "Direct absorption that is under 1 per μm, but can still matter in a thick piece, begins at the least direct gap of 0.85 eV.", "Some polarisation reaches 1 per μm at 1.21 eV, and at 1.32 eV all of them do, a spread of 0.11 eV. By axis, it is first reached at 1.21 eV along a, 1.32 eV along b and 1.31 eV along c.", "Up to 8 eV, the mean ε₂, smoothed by 0.1 eV, has peaks of 11 at 2.9 eV, 11 at 3.9 eV and 9.7 at 4.6 eV.", "Light of 589 nm lies above the direct gap, so the index there is the real part of a complex one, which we haven't tested and which can change fast with the wavelength. The mean index doesn't rise from 656 nm to 486, where it is 3.61 and 3.61, so it has no Abbe number.", "Sunlight (AM1.5G) offers 60.7 mA/cm² above the band gap of 0.70 eV, of which a film 500 nm thick on a mirror, with no reflection at its front, absorbs 39.9 by direct transitions. With only the radiative loss of a perfect absorber with that gap, a film's efficiency would be 15.1%.", "The onsets share the error of HSE06's gap. In our tests on 27 semiconductors to which it gave under 1 eV, HSE06 missed the measured gap by 0.2 eV on average.", "The remaining notes are on the crystal's structure and ground state.", "The crystal's relaxation moved far from the starting structure.", "The crystal lies 38 meV per atom above another structure of this formula, a measured one (COD 4315625) in space group Ibam.", "In r²SCAN+rVV10, a gap as narrow as this crystal's is often half the real one, or less."]}, "run_times": {"this_property": ["HSE06 single point with band energies (10 atoms, 48 k-points, bands at 2 k-points): 30 s on 16 vCPUs (AMD EPYC).", "r²SCAN+rVV10 single point with independent-particle optics (10 atoms, 144 k-points, 138 bands, k·p interpolation between the k-points): 1.7 min on 4 vCPUs (AMD EPYC).", "r²SCAN+rVV10 single point with independent-particle optics (10 atoms, 144 k-points, 1 k-point for the optics, 37 empty bands): 67 s on 4 vCPUs (AMD EPYC).", "Together these used 19 vCPU-minutes."]}}